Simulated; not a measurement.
{"formula": "Ag2MnCr2S6", "space_group": "C2/m", "property": "lattice thermal conductivity", "of": {"temperature_K": 600}, "method": {"name": "the phonons' Boltzmann equation with three-phonon, four-phonon and isotope scattering but none by spins, and wave-like tunnelling between branches, on forces from r²SCAN", "program": "The DFT code, phono3py 4.13 and FourPhonon 1.3, with our own scripts for the force constants", "known_error": "In our test of r²SCAN near 300 K on 7 crystals with such strongly damped phonons, it was typically a factor of 1.4 from the measured value, and mostly too low. None of those was a metal or a magnet, or held hydrogen."}, "notes": ["The crystal is taken as perfectly ordered, and any mixing of its elements on one kind of site, as in a solid solution, would usually lower the conductivity, and greatly if their masses differ widely.", "The conductivity is a mean over directions, for the perfect lattice as it is at 0 K, whether or not that survives to this temperature.", "The force constants were fitted to the forces in 64 randomly displaced supercells, with Born charges found by perturbation theory with PBEsol+U, on the crystal as relaxed in that, with a U of 2.8 eV on Cr and 3.9 eV on Mn.", "The forces are those of the antiferromagnetic state that was calculated, at 0 K. Heat that the spins carry is left out, and so is their scattering of phonons. That scattering would lower the lattice's part, above all where the spins are disordered. In our test at 300 K, MnF₂, MnO and MnTe, and NiO and Fe₂O₃ with a U, came out at 0.7 to 1.4 times their measured conductivities, but Cr₂O₃ at 3.4 times.", "The strongest bonds set the cubic forces' share, which says little of a loosely held atom.", "The carriers' medians are weighted by the heat that each mode carries, and that of the free path needn't be the product of the other two. These medians follow whichever modes still carry the heat, so more scattering can raise them.", "Branches are counted from the lowest at each wavevector.", "The phonons' mesh has 810 wavevectors, and a listed mode's share of the heat is that of all its equivalent wavevectors together. The modes nearest Γ also stand for the longer waves that the mesh misses, so their shares, and those of the lowest frequencies, depend on the mesh. The four-phonon rates are sampled at random, so the lifetime and share of a mode that is scattered mostly that way can be far off.", "Tunnelling between branches is in the conductivity, and is left out of the shares of the heat and of the medians.", "An element's sites are numbered in the order in which the structure lists them.", "The heat capacity and the diffusivity too are the vibrations' alone.", "Wavevectors q are in the reciprocal axes of the conventional cell.", "The remaining notes are on the crystal's structure and ground state.", "A non-collinear magnetic order, of which none was calculated, may be lower.", "r²SCAN can choose the wrong magnetic order, or give one to a crystal that really has none."], "caution": "Some of these results are doubtful; see the notes after them.", "structure": {"cell": {"a": 6.039, "b": 10.418, "c": 7.238, "beta": 98.15}, "sites": [["Ag", "4g", 0, 0.1524, 0], ["Mn", "2c", 0, 0, 0.5], ["Cr", "4h", 0, 0.3385, 0.5], ["S", "4i", 0.356, 0, 0.6825], ["S", "8j", 0.1337, 0.165, 0.3228]], "relaxed_in": "r²SCAN", "starting_structure": "a calculated one from the Alexandria database"}, "values": {"conductivity_W_per_m_K": 2.8, "conductivity_by_axis_W_per_m_K": {"a": 3.3, "b": 3.2, "c": 1.8}, "principal_conductivities_W_per_m_K": [1.7, 3.2, 3.4], "isotopically_pure_conductivity_W_per_m_K": 2.8, "conductivity_in_100_nm_grains_W_per_m_K": 2.6, "conductivity_by_axis_within_one_100_nm_grain_W_per_m_K": {"a": 3.0, "b": 3.0, "c": 1.6}, "frequency_below_which_heat_is_carried_in_100_nm_grains_cm-1": {"50%": 109, "90%": 201}, "percent_of_heat_by_the_lowest_three_branches_in_100_nm_grains": 6, "lattice_thermal_diffusivity_mm2_per_s": 1.4, "isochoric_heat_capacity_MJ_per_m3_K": 1.96, "heat_carriers": {"median_free_path_nm": 7.1, "median_speed_km_per_s": 2.9, "median_lifetime_ps": 2.5, "percent_of_heat_capacity_that_carries_half_the_heat": 5.1}, "frequency_below_which_heat_is_carried_cm-1": {"50%": 107, "90%": 196}, "percent_of_heat_by_frequency_cm-1": {"0 to 25": 5, "25 to 50": 6, "50 to 75": 9, "75 to 100": 24, "100 to 125": 18, "125 to 150": 12, "150 to 175": 10, "175 to 200": 7, "200 to 225": 4, "225 to 250": 1, "over 250": 4}, "percent_of_heat_by_branch": {"1": 5, "2": 1, "3": 1, "4": 2, "5": 14, "6": 19, "7 to 33": 58}, "modes_that_carry_the_most_heat": [{"branch": 1, "at": "q = (1/9, 0, 0)", "equivalent_wavevectors": 2, "frequency_cm-1": 12, "speed_km_per_s": 5.0, "lifetime_ps": 15, "percent_of_heat": 1.3}, {"branch": 1, "at": "q = (1/9, 1/5, 0)", "equivalent_wavevectors": 4, "frequency_cm-1": 13, "speed_km_per_s": 4.5, "lifetime_ps": 8.5, "percent_of_heat": 1.1}, {"branch": 4, "at": "q = (0, 1/5, 1/9)", "equivalent_wavevectors": 4, "frequency_cm-1": 34, "speed_km_per_s": 4.7, "lifetime_ps": 3.9, "percent_of_heat": 0.5}, {"branch": 1, "at": "q = (2/9, 0, 0)", "equivalent_wavevectors": 2, "frequency_cm-1": 23, "speed_km_per_s": 3.4, "lifetime_ps": 18, "percent_of_heat": 0.5}, {"branch": 7, "at": "q = (1/9, 2/5, 0)", "equivalent_wavevectors": 4, "frequency_cm-1": 94, "speed_km_per_s": 5.4, "lifetime_ps": 3.4, "percent_of_heat": 0.4}, {"branch": 4, "at": "q = (1/9, 0, 0)", "equivalent_wavevectors": 2, "frequency_cm-1": 27, "speed_km_per_s": 2.8, "lifetime_ps": 16, "percent_of_heat": 0.4}, {"branch": 7, "at": "q = (1/9, 2/5, 1/9)", "equivalent_wavevectors": 4, "frequency_cm-1": 95, "speed_km_per_s": 5.5, "lifetime_ps": 3.2, "percent_of_heat": 0.4}, {"branch": 4, "at": "q = (0, 0, 1/9)", "equivalent_wavevectors": 2, "frequency_cm-1": 32, "speed_km_per_s": 6.0, "lifetime_ps": 3.9, "percent_of_heat": 0.4}], "heat_capacity_weighted_anharmonic_linewidth_percent_of_frequency": 6.9, "that_linewidth_without_four_phonon_scattering_percent": 1.4, "cubic_forces_at_classical_thermal_displacements_percent_of_harmonic": 24, "four_phonon_percent_of_heat_carrying_phonons_scattering": 23, "tunnelling_percent_of_conductivity": 10}, "ground_state": {"method": "r²SCAN", "program": "dft", "energy_above_hull_meV_per_atom": 35, "magnetic_order": "antiferromagnetic"}, "notes_on_the_results": {"notes": ["The direction of the lowest principal value lies 10° from c.", "The conductivity would be 57% higher without four-phonon scattering, and unchanged in the relaxation-time approximation. The rise without four-phonon scattering is more than those collisions' share suggests, partly since it rests on modes with little other scattering, which are sampled coarsely.", "Our own correction for the longest sound waves, which phono3py's mesh samples poorly, gives 2% of the conductivity.", "The grains' walls are taken to scatter every phonon. The conductivity in grains includes 0.29 W/(m K) of tunnelling, which was calculated again with the walls' scattering added to the modes' widths. The values by axis within one grain include tunnelling.", "Tunnelling isn't calculated again for the mean values without four-phonon scattering and with one isotope of each element, but is held at 0.29 W/(m K).", "By the fitted force constants, the lowest optical mode at Γ is 24 cm⁻¹, moving the atoms mostly along a, with 99% of its kinetic energy on Ag; and the lowest mode of the waves that double the cell, at q = (0, 0, 1/2), is 8 cm⁻¹, moving the atoms mostly along b, with 52% of its kinetic energy on S (34% on S2 and 17% on S1), 28% on Cr and 16% on Mn. Under 40 cm⁻¹ the fit can be off by tens of cm⁻¹, and can hide a weak instability. A mode can be low because its atoms are heavy, so these shares needn't show which atom is held most loosely.", "At 600 K its phonons are strongly damped. Heat then also shifts their frequencies, which is left out, and can change the value by a third or more.", "In its harmonic spectrum, by frozen waves, a mode at Γ or on the zone's boundary is too soft, beside the calculation's noise, to be sure of its frequency or that it's real.", "The remaining notes are on the crystal's structure and ground state.", "Without a U, the gap in r²SCAN of a compound with moments on an open d shell can be several times too narrow."]}, "run_times": {"this_property": ["Drawing of randomly displaced supercells: 2 s on 4 vCPUs (Intel Xeon).", "r²SCAN single point, 68 runs (spin-polarised): from 22 s (66 atoms, 3 k-points) to 2.2 min (110 atoms, 6 k-points) on 16 vCPUs (AMD EPYC), summing to 71 min.", "PBEsol+U single point, 12 runs (22 atoms, spin-polarised): from 10 s (12 k-points, light settings) to 48 s (32 k-points) on 4 vCPUs (AMD EPYC), summing to 5.7 min.", "PBEsol+U single point, 2 runs (22 atoms, spin-polarised): 24 s (108 k-points) and 26 s (96 k-points) on 16 vCPUs (AMD EPYC).", "PBEsol+U search for the lowest filling of the orbitals, 2 runs (22 atoms, 9 k-points, spin-polarised, light settings): 11 to 17 s each on 4 vCPUs (AMD EPYC).", "PBEsol+U relaxation (22 atoms, 42 k-points, spin-polarised, 6 steps): 26 s on 16 vCPUs (AMD EPYC).", "PBEsol+U single point with band energies, 4 runs (22 atoms, 108 k-points, spin-polarised): from 22 s (bands at 15 k-points) to 53 s (bands at 97 k-points) on 16 vCPUs (AMD EPYC), summing to 2.0 min.", "PBEsol+U DFPT permittivity and Born charges with their ground state (22 atoms, 108 k-points, further k-points of its own for the field's response, spin-polarised): 3.5 min on 16 vCPUs (AMD EPYC).", "phono3py and FourPhonon, phonon Boltzmann transport with three-phonon scattering and randomly sampled four-phonon processes, after a fit of force constants to given forces (11 atoms, 810 three-phonon q-points): 7.7 min on 16 vCPUs (AMD EPYC).", "Together these used 23 vCPU-hours."]}}